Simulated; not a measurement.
{"formula": "La6As3P2S", "space_group": "C2/m", "property": "electric field gradients and quadrupole couplings", "method": {"name": "r²SCAN+rVV10", "program": "dft", "known_error": "In our tests on 74 crystals, 83 quadrupole couplings of various elements lay typically 10% from the measured ones, and within 25% four times in five, though small ones can be far off."}, "notes": ["The gradients are for atoms at rest. Vzz is the tensor's principal value of largest size. A coupling is the size of eQVzz/h, for the isotope's tabulated quadrupole moment Q (Stone, IAEA, INDC(NDS)-0833, 2021). A site's number counts its element's sites in the structure's order."], "caution": "Some of these results are doubtful; see the notes after them.", "structure": {"cell": {"a": 18.732, "b": 4.305, "c": 8.6, "beta": 103.2}, "sites": [["La", "4i", 0.1669, 0, 0.5874], ["La", "4i", 0.1682, 0, 0.0804], ["La", "4i", 0.4987, 0, 0.2485], ["As", "2a", 0, 0, 0], ["As", "4i", 0.3344, 0, 0.6657], ["P", "4i", 0.3346, 0, 0.1689], ["S", "2c", 0, 0, 0.5]], "relaxed_in": "r²SCAN+rVV10", "starting_structure": "a calculated one from the Alexandria database"}, "values": {"sites": {"La1": {"Vzz_1e21_V_per_m2": 5.38, "asymmetry": 0.05, "isotope": "139La", "quadrupole_coupling_size_MHz": 26.8, "highest_NQR_line_MHz": 5.74}, "La2": {"Vzz_1e21_V_per_m2": null}, "La3": {"Vzz_1e21_V_per_m2": -5.99, "asymmetry": 0.12, "isotope": "139La", "quadrupole_coupling_size_MHz": 29.8, "highest_NQR_line_MHz": 6.39}, "As1": {"Vzz_1e21_V_per_m2": -0.77, "asymmetry": 0.21, "Vzz_axis": "along b", "isotope": "75As", "quadrupole_coupling_size_MHz": 5.79, "highest_NQR_line_MHz": 2.92}, "As2": {"Vzz_1e21_V_per_m2": 0.63, "asymmetry": 0.98, "isotope": "75As", "quadrupole_coupling_size_MHz": 4.76, "highest_NQR_line_MHz": 2.74}, "P": {"Vzz_1e21_V_per_m2": -0.28, "asymmetry": 0.92}, "S": {"Vzz_1e21_V_per_m2": 0.59, "asymmetry": 0.65, "isotope": "33S", "quadrupole_coupling_size_MHz": 0.989, "highest_NQR_line_MHz": 0.529}}}, "ground_state": {"method": "r²SCAN+rVV10", "program": "dft", "energy_above_hull_meV_per_atom": 7, "magnetic_order": "none"}, "notes_on_the_results": {"notes": ["In 10²¹ V/m², Vzz comes out as +0.34 (asymmetry 0.49) at La2. That isn't given as a value, since it changes much with the k-points.", "At As1, a coarser mesh of k-points changes the gradient by 17%.", "At As2, a coarser mesh of k-points changes the gradient by 20%.", "By Löwdin's projections, As1's p orbital along the axis of Vzz holds 1.32 electrons, and the two across it 1.32 each on average; As2's p orbital along the axis of Vzz holds 1.32 electrons, and the two across it 1.32 each on average. These counts move charge from anions to cations, so they compare only between sites with like neighbours, and to about 0.03 electron. In our tests an imbalance of under 0.2 electron followed the gradient poorly.", "At La1, La3, P and S, a coarser mesh of k-points may change the gradient by up to a quarter, or by 0.04 × 10²¹ V/m² where it is small.", "Where the asymmetry is near 1, Vzz's sign and axis say little."]}, "run_times": {"this_property": ["r²SCAN+rVV10 single point with electric field gradients, 2 runs (12 atoms): 17 s (288 k-points) and 33 s (648 k-points) on 16 vCPUs (AMD EPYC).", "r²SCAN+rVV10 single point (12 atoms, 288 k-points): 25 s on 16 vCPUs (AMD EPYC).", "Together these used 20 vCPU-minutes."]}}